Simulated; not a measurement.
{"formula": "Rb2O", "space_group": "Fm-3m", "property": "relaxed structure and ground state", "method": {"name": "r²SCAN+D4", "program": "dft", "in_general": "The crystal is relaxed with density functional theory in a plane-wave PAW code, using r²SCAN+D4, with spin. That is r²SCAN, a meta-GGA functional, with the D4 correction for dispersion forces. DFT starts from a learned potential's guess (PET-MAD or PET-OMat) where that lies near the starting structure, and from the starting structure too where the guess goes far. A few collinear magnetic orders are tried wherever a moment survives, and the relaxation keeps the starting symmetry unless such an order lowers it. All this is at 0 K, for perfectly ordered crystals, without zero-point energy, spin–orbit coupling or a Hubbard U. D4 adds an attraction between pairs of atoms, whose strength goes by their elements, their numbers of neighbours and their estimated charges, and a term for triples. For many elements the pairs' strength can change abruptly with the number of neighbours, which put steps of up to 40 meV per atom in the energies of their measured crystals as we scaled the cells. Such steps turned up with Be, Na, Mg, K, Ca, Cr, Mn, Fe, Co, Ni, Rb, Sr, Tc, Ru, Pd, In, Sn, Cs, Ba, Eu, Re, Os, Tl and Pb, though seldom with some of them. Smaller ones, of up to about 7 meV per atom, also turned up with some of the other elements, most often Mo and W."}, "notes": ["The dispersion term of r²SCAN+D4 can change abruptly with an atom's number of neighbours. As we scaled measured crystals' cells, this put steps of up to 11 meV per atom in the energies of some with Rb. We didn't check this crystal or its elements' references for such a step. One could make its cell and energy wrong."], "values": {"volume_Å3_per_atom": 25.4, "density_g_per_cm3": 4.07, "formation_energy_eV_per_atom": -1.078, "band_gap_eV": 1.85, "least_direct_gap_eV": 2.52, "magnetic_order": "none"}, "structure": {"cell": {"a": 6.73}, "sites": [["Rb", "8c", 0.25, 0.25, 0.25], ["O", "4a", 0, 0, 0]], "relaxed_in": "r²SCAN+D4", "starting_structure": "a measured one from the Crystallography Open Database", "before_relaxation": {"space_group": "Fm-3m", "cell": {"a": 6.74}, "sites": [["Rb", "8c", 0.25, 0.25, 0.25], ["O", "4a", 0, 0, 0]]}}, "measured": ["Measured at an unlisted temperature: a = 6.740 Å (Wyckoff, Crystal Structures, volume 1, 1963; COD 9009067). The relaxed volume is 0.4% smaller."], "notes_on_the_results": {"notes": ["Relaxed Rb₂O: space group Fm-3m, 3 atoms in the primitive cell, 25.40 Å³ per atom, 4.07 g/cm³", "Neighbours: Rb has 4 O at 2.91 Å [RbO₄ tetrahedron]. O has 8 Rb at 2.91 Å [ORb₈ cube]. The shortest Rb–Rb distance is 3.36 Å.", "Formation energy: −1.078 eV per atom, from bcc Rb (space group Im-3m) and O₂ molecules.", "Magnetism: no moments survive from a start with parallel spins.", "Band gap (r²SCAN+D4): 1.85 eV, indirect, from X to Γ. The least direct gap is 2.52 eV, at Γ."]}, "run_times": {"this_calculation": ["r²SCAN+D4 single point, 2 runs (3 atoms): 3 s (5×5×5 k-mesh, spin-polarised) and 3 s (8×8×8 k-mesh) on 4 vCPUs (AMD EPYC).", "r²SCAN+D4 relaxation (3 atoms, 5×5×5 k-mesh, 5 steps): 3 s on 4 vCPUs (AMD EPYC).", "r²SCAN+D4 single point with band energies, 2 runs (3 atoms, 5×5×5 k-mesh): 2 s (bands at 11 k-points) and 3 s (bands at 47 k-points) on 4 vCPUs (AMD EPYC).", "Together these used 56 vCPU-seconds."]}}